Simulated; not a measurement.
{"material": "amorphous SiO₂/largely crystalline HfO₂ with an oxide layer of 75% Ca and 25% Ra", "family": "dipole layers between amorphous silica and largely crystalline hafnia", "design": {"dopant": "Ca", "codopant": "Ra", "share": 25}, "added_cations_1e14_per_cm2": {"Ca": 5.44, "Ra": 1.81}, "method": "Learned potentials made this structure. NEP89 quenched the two films, and PET-MAD relaxed them, and then, with every mass set to 25 u, melted the middle of the stack at 5000 K, held it at 3200 K for 4.5 ps, cooled it to 1400 K in 9 ps and then to 100 K, and relaxed it. r²SCAN at 500 eV (PAW, Γ point, dipole correction) then relaxed it for up to 12 steps, towards 0.12 eV/Å. Atoms tagged 0 stayed where the potentials put them, and those tagged 2 moved as one body. The undoped stacks' and crystalline oxides' values were calculated beforehand in the DFT code, with the same PAW files. A threshold shift is the vacuum step of a blank, which is the same stack with a layer of HfO₂, less this stack's.", "check_against_measurements": "This method missed its check: for six elements, differences between mean shifts were 0.32 V off, where 0.25 was allowed and predicting no change gives 0.44. That supports a large change's direction, and not its size. The other quantities are unchecked. No measured shift was compared for Ca. No measured shift was compared for Ra.", "limits": "There is no silicon channel, gate metal or fixed charge, and the layer was put at the interface by hand. The potentials have no explicit long-range electrostatics. PET-MAD's energies favour large dipoles more than r²SCAN's do, so it probably exaggerates differences between layers. The slab's free faces can set its gap. The melt's height is fixed by an assumed volume for each oxide, which the added thickness mostly repeats.", "note": "This is one small glass. Its step scatters from glass to glass by 0.6 to 1.2 V, depending on the layer, so only the mean of many is a prediction. A state's shares are as the DFT code divides it among the atoms, and another division would give other shares.", "zero_of_the_shifts": "The blank only adds HfO₂ to HfO₂, which should shift nothing, yet its vacuum step lies 0.26 ± 0.05 V from that of the stack with no layer, for an unknown cause. So the zero of these shifts is unsure by about that much, and those from the blank were mostly more negative than the measured ones.", "threshold_shift_of_all_cells_V": {"mean": -1.107, "standard_error": 0.083, "cells": 127, "mean_from_the_stack_with_no_layer": -0.846}, "r2SCAN": {"vacuum_step_hafnia_less_silica_eV": 0.119, "slab_gap_eV": 3.848, "highest_filled_state_shares": {"Si": 0.0, "O": 0.93, "Hf": 0.03, "Ca": 0.03, "Ra": 0.01}, "lowest_empty_state_shares": {"Si": 0.13, "O": 0.67, "Hf": 0.02, "Ca": 0.12, "Ra": 0.05}, "threshold_shift_V": -1.592, "largest_force_left_eV_per_angstrom": 0.085, "dopants": {"Ca": {"effective_coordination_number": 4.74, "oxygen_bond_angstrom": 2.336, "share_of_its_oxygens_on_Si": 0.29, "share_of_its_oxygens_on_Hf": 0.71}, "Ra": {"effective_coordination_number": 5.91, "oxygen_bond_angstrom": 2.824, "share_of_its_oxygens_on_Si": 0.25, "share_of_its_oxygens_on_Hf": 0.83}}, "Si_O_Si_bridges": 45, "oxygens_on_one_Si": 6, "O_O_bonds": 0}, "structure_from_the_learned_potentials": {"cell_angstrom": [10.5, 10.5, 29.0], "elements": "Si Si O O O O O Si O O Si O O O Si O O O Si O O Si Si O O O O Si O O O O Si O Si O Si O Si O O O O O Si O Si Si Si O O Si Si O O O O O O Si O O O O O Si O Si Si O Si O O O O Hf O Hf Hf Hf O O O O O O Hf Hf Hf O O O Hf Hf Hf O O O O O Hf O O O O Hf Hf O O Hf O Hf O O O Hf Hf O O O Hf Hf O O Hf O Hf Hf O Hf O Hf O O O O O O O O O O O O Ca O Ca Ca Ca Ra O O O Ca O Ca O O O Ra", "tags": "0001110101000000110010010001101100011110110111111000000001011011000101102221221221121121121221121121222211112222121212121211112221221111111122221111111111111111", "positions_angstrom": [[7.484, 8.54, 6.276], [7.099, 0.85, 6.264], [1.597, 6.34, 5.934], [3.998, 2.268, 12.772], [5.565, 4.377, 12.256], [10.339, 0.652, 11.254], [4.735, 9.194, 8.942], [2.745, 8.771, 13.962], [6.748, 2.186, 5.398], [1.891, 9.032, 15.255], [2.865, 2.581, 6.401], [6.34, 3.605, 7.509], [8.898, 7.745, 6.323], [1.711, 3.65, 5.964], [1.023, 4.974, 6.575], [5.766, 0.5, 7.164], [6.699, 7.57, 13.081], [8.127, 4.46, 11.947], [5.43, 6.338, 6.039], [4.28, 2.982, 5.761], [6.729, 2.419, 11.0], [6.027, 9.98, 8.415], [9.657, 0.68, 8.095], [10.439, 3.141, 11.457], [5.428, 6.012, 7.654], [2.886, 7.628, 7.89], [1.308, 4.886, 8.177], [3.956, 3.794, 12.181], [1.627, 6.544, 10.371], [9.919, 5.189, 6.383], [6.683, 0.14, 9.723], [10.199, 5.369, 13.003], [6.574, 5.019, 8.291], [10.076, 2.051, 8.889], [5.82, 3.424, 5.968], [1.862, 1.853, 10.194], [5.826, 1.138, 10.668], [3.359, 4.875, 13.185], [1.586, 7.98, 11.152], [6.456, 7.503, 5.61], [4.482, 1.471, 9.864], [9.933, 5.245, 10.201], [7.07, 8.876, 7.824], [4.67, 7.16, 11.364], [6.776, 4.01, 11.217], [6.511, 4.832, 9.872], [9.78, 4.599, 11.685], [4.545, 0.789, 13.249], [9.566, 9.781, 10.837], [3.097, 2.569, 8.0], [2.08, 8.963, 5.804], [1.762, 10.338, 6.635], [2.645, 7.499, 6.286], [8.332, 1.097, 7.284], [2.472, 10.2, 8.078], [7.482, 9.965, 5.464], [10.321, 6.966, 8.334], [2.581, 8.931, 10.305], [4.007, 6.961, 5.596], [0.609, 5.901, 9.29], [2.025, 7.978, 12.717], [2.395, 1.121, 5.88], [9.386, 10.008, 9.197], [3.555, 3.736, 10.597], [0.201, 0.15, 6.964], [9.241, 6.435, 7.213], [7.943, 5.784, 7.904], [0.271, 1.951, 10.413], [3.154, 8.936, 8.812], [8.271, 9.548, 11.727], [3.215, 2.455, 9.602], [5.884, 4.93, 5.312], [5.566, 4.128, 21.672], [5.568, 7.629, 21.665], [8.093, 0.635, 21.866], [0.198, 7.503, 19.516], [8.09, 7.633, 21.863], [4.309, 0.628, 23.249], [5.522, 0.776, 19.433], [9.559, 4.131, 23.261], [2.839, 7.625, 21.856], [1.289, 7.272, 17.818], [4.39, 5.695, 19.568], [0.318, 0.641, 21.668], [6.925, 4.322, 17.859], [1.574, 5.917, 20.04], [4.31, 4.126, 23.254], [7.689, 9.334, 17.49], [5.178, 7.168, 16.271], [5.599, 2.38, 23.629], [8.692, 9.606, 15.856], [0.315, 4.129, 21.678], [9.559, 7.632, 23.25], [8.469, 5.799, 17.813], [0.26, 4.072, 19.434], [3.16, 2.374, 23.684], [0.992, 9.353, 19.971], [6.009, 8.975, 16.001], [0.351, 9.383, 23.612], [3.678, 5.685, 16.507], [1.727, 9.379, 22.145], [0.317, 7.627, 21.667], [2.843, 0.632, 21.859], [3.16, 9.376, 23.67], [1.07, 0.868, 17.82], [0.1, 0.72, 19.56], [5.8, 4.171, 19.553], [3.259, 1.985, 16.285], [8.409, 5.886, 23.683], [9.562, 0.632, 23.252], [5.57, 0.639, 21.67], [1.723, 2.379, 22.158], [9.571, 5.765, 19.569], [5.599, 9.38, 23.617], [4.18, 7.773, 18.066], [6.975, 5.881, 22.154], [2.672, 2.099, 18.153], [8.091, 4.132, 21.875], [3.778, 0.392, 18.656], [3.161, 5.881, 23.68], [5.604, 7.436, 19.508], [6.978, 9.383, 22.153], [1.617, 2.337, 20.02], [0.07, 8.515, 11.053], [4.946, 6.504, 13.084], [6.753, 2.374, 20.031], [4.308, 7.626, 23.244], [1.723, 5.876, 22.157], [8.412, 9.382, 23.681], [2.829, 6.044, 18.314], [0.35, 5.883, 23.629], [6.975, 2.382, 22.16], [4.548, 2.849, 18.745], [9.683, 4.099, 17.669], [6.376, 9.352, 19.786], [6.015, 5.864, 14.982], [6.882, 5.936, 20.051], [6.709, 7.197, 17.73], [9.594, 2.473, 19.775], [3.993, 7.756, 14.41], [8.411, 2.381, 23.688], [5.599, 5.88, 23.621], [0.351, 2.378, 23.631], [2.84, 4.128, 21.872], [8.167, 6.136, 14.026], [5.482, 0.234, 11.975], [4.3, 10.444, 16.41], [8.231, 2.3, 18.098], [6.401, 8.441, 11.044], [1.051, 5.19, 15.338], [9.134, 7.948, 18.261], [6.469, 0.638, 17.682], [3.376, 10.195, 13.427], [0.332, 9.381, 16.763], [5.526, 0.865, 14.495], [7.263, 9.65, 14.113], [9.107, 6.144, 15.982], [9.012, 0.083, 18.506], [1.924, 4.15, 18.063], [5.208, 3.444, 15.798]]}, "structure_after_r2SCAN": {"cell_angstrom": [10.5, 10.5, 29.0], "elements": "Si Si O O O O O Si O O Si O O O Si O O O Si O O Si Si O O O O Si O O O O Si O Si O Si O Si O O O O O Si O Si Si Si O O Si Si O O O O O O Si O O O O O Si O Si Si O Si O O O O Hf O Hf Hf Hf O O O O O O Hf Hf Hf O O O Hf Hf Hf O O O O O Hf O O O O Hf Hf O O Hf O Hf O O O Hf Hf O O O Hf Hf O O Hf O Hf Hf O Hf O Hf O O O O O O O O O O O O Ca O Ca Ca Ca Ra O O O Ca O Ca O O O Ra", "tags": "0001110101000000110010010001101100011110110111111000000001011011000101102221221221121121121221121121222211112222121212121211112221221111111122221111111111111111", "positions_angstrom": [[7.484, 8.54, 6.276], [7.099, 0.85, 6.264], [1.597, 6.34, 5.934], [3.996, 2.173, 12.699], [5.557, 4.274, 12.203], [10.299, 0.629, 11.237], [4.735, 9.194, 8.942], [2.756, 8.694, 13.89], [6.748, 2.186, 5.398], [2.036, 9.05, 15.242], [2.865, 2.581, 6.401], [6.34, 3.605, 7.509], [8.898, 7.745, 6.323], [1.711, 3.65, 5.964], [1.023, 4.974, 6.575], [5.766, 0.5, 7.164], [6.685, 7.475, 12.951], [8.14, 4.378, 11.908], [5.43, 6.338, 6.039], [4.28, 2.982, 5.761], [6.764, 2.367, 10.939], [6.027, 9.98, 8.415], [9.657, 0.68, 8.095], [10.492, 3.131, 11.423], [5.428, 6.012, 7.654], [2.886, 7.628, 7.89], [1.308, 4.886, 8.177], [3.946, 3.712, 12.143], [1.615, 6.51, 10.358], [9.919, 5.189, 6.383], [6.728, 0.132, 9.684], [10.201, 5.354, 12.953], [6.574, 5.019, 8.291], [10.076, 2.051, 8.889], [5.82, 3.424, 5.968], [1.87, 1.755, 10.167], [5.845, 1.095, 10.629], [3.344, 4.791, 13.123], [1.565, 7.947, 11.132], [6.456, 7.503, 5.61], [4.506, 1.429, 9.811], [9.902, 5.218, 10.162], [7.07, 8.876, 7.824], [4.666, 7.042, 11.254], [6.783, 3.952, 11.19], [6.523, 4.811, 9.862], [9.784, 4.572, 11.656], [4.524, 0.681, 13.158], [9.546, 9.75, 10.804], [3.097, 2.569, 8.0], [2.08, 8.963, 5.804], [1.762, 10.338, 6.635], [2.645, 7.499, 6.286], [8.332, 1.097, 7.284], [2.472, 10.2, 8.078], [7.482, 9.965, 5.464], [10.321, 6.966, 8.334], [2.568, 8.903, 10.294], [4.007, 6.961, 5.596], [0.592, 5.883, 9.288], [1.952, 7.927, 12.695], [2.395, 1.121, 5.88], [9.392, 9.989, 9.162], [3.537, 3.68, 10.558], [0.201, 0.15, 6.964], [9.241, 6.435, 7.213], [7.943, 5.784, 7.904], [0.283, 1.916, 10.407], [3.154, 8.936, 8.812], [8.239, 9.486, 11.653], [3.216, 2.394, 9.593], [5.884, 4.93, 5.312], [5.553, 3.808, 21.49], [5.555, 7.308, 21.484], [8.08, 0.314, 21.684], [0.17, 7.189, 19.35], [8.077, 7.312, 21.681], [4.296, 0.308, 23.067], [5.503, 0.477, 19.248], [9.546, 3.81, 23.079], [2.826, 7.305, 21.674], [1.239, 6.972, 17.634], [4.382, 5.38, 19.374], [0.306, 0.321, 21.486], [6.908, 4.005, 17.699], [1.57, 5.625, 19.863], [4.298, 3.806, 23.073], [7.656, 9.029, 17.365], [5.13, 6.944, 16.148], [5.586, 2.06, 23.447], [8.667, 9.223, 15.702], [0.302, 3.808, 21.496], [9.546, 7.311, 23.068], [8.42, 5.489, 17.719], [0.252, 3.75, 19.271], [3.147, 2.054, 23.502], [0.976, 9.035, 19.774], [5.974, 8.754, 15.908], [0.338, 9.063, 23.43], [3.645, 5.452, 16.33], [1.714, 9.059, 21.963], [0.304, 7.307, 21.486], [2.83, 0.311, 21.677], [3.147, 9.056, 23.488], [1.057, 0.597, 17.632], [0.109, 0.413, 19.377], [5.776, 3.848, 19.38], [3.207, 1.766, 16.096], [8.396, 5.566, 23.501], [9.55, 0.312, 23.071], [5.557, 0.318, 21.488], [1.71, 2.058, 21.976], [9.568, 5.433, 19.43], [5.586, 9.059, 23.435], [4.139, 7.504, 17.949], [6.962, 5.56, 21.973], [2.663, 1.83, 17.966], [8.078, 3.811, 21.693], [3.758, 0.102, 18.458], [3.148, 5.561, 23.499], [5.584, 7.122, 19.35], [6.965, 9.063, 21.971], [1.609, 2.024, 19.841], [0.058, 8.492, 10.99], [4.937, 6.396, 12.994], [6.742, 2.062, 19.858], [4.295, 7.305, 23.063], [1.71, 5.555, 21.975], [8.399, 9.062, 23.499], [2.807, 5.781, 18.139], [0.337, 5.563, 23.447], [6.962, 2.062, 21.978], [4.536, 2.535, 18.576], [9.668, 3.776, 17.516], [6.378, 9.04, 19.587], [6.0, 5.732, 14.801], [6.878, 5.622, 19.859], [6.662, 6.885, 17.56], [9.585, 2.149, 19.611], [4.002, 7.677, 14.282], [8.398, 2.061, 23.507], [5.586, 5.56, 23.439], [0.338, 2.058, 23.45], [2.827, 3.807, 21.69], [8.205, 6.142, 13.986], [5.49, 0.165, 11.896], [4.183, 10.189, 16.243], [8.213, 1.986, 17.946], [6.4, 8.318, 10.954], [0.935, 4.605, 15.377], [9.065, 7.63, 18.164], [6.489, 0.36, 17.535], [3.348, 10.094, 13.248], [0.316, 9.084, 16.642], [5.496, 0.698, 14.408], [7.189, 9.491, 14.051], [9.06, 5.836, 15.91], [9.04, -0.233, 18.293], [1.914, 3.864, 17.907], [5.234, 3.248, 15.644]]}, "run_times": ["melt and quench of 2 cells with the learned potential PET-MAD, 64 runs (160 atoms): 3,443 to 6,582 s each on 4 vCPUs (AMD EPYC, Intel Xeon).", "r²SCAN relaxation, 127 runs (160 atoms): 231 to 2,718 s each on 16 vCPUs (AMD EPYC, Intel Xeon).", "HSE06 single point, 4 runs (160 atoms): 812 to 946 s each on 16 vCPUs (Intel Xeon)."]}